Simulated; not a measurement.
{"formula": "Ag3CrSe4", "space_group": "P-43m", "property": "lattice thermal conductivity", "of": {"temperature_K": 600}, "method": {"name": "the phonons' Boltzmann equation with three-phonon, four-phonon and isotope scattering but none by electrons or spins, and wave-like tunnelling between branches, on forces from r²SCAN+rVV10", "program": "The DFT code, phono3py 4.13 and FourPhonon 1.3, with our own scripts for the force constants", "known_error": "In our tests near 300 K, some in PBEsol, crystals that were too anharmonic for this method or had imaginary modes came out at 0.3 to 4 times the measured value."}, "notes": ["The crystal is taken as perfectly ordered, and any mixing of its elements on one kind of site, as in a solid solution, would usually lower the conductivity, and greatly if their masses differ widely.", "The forces are those of the ferromagnetic state that was calculated, at 0 K. Heat that the spins carry is left out, and so is their scattering of phonons. That scattering would lower the lattice's part, above all where the spins are disordered. In r²SCAN+rVV10 the crystal has no gap, or one of under 0.1 eV. Heat that electrons carry, which is most of a good metal's, is left out, and so is their scattering of phonons. In our test, InAs, InSb and black phosphorus, whose calculated gaps are under 0.1 eV, came within 13% of their measured conductivities. Cu, TiC and θ-TaN came within 15% of the lattice's part in published calculations that have that scattering, but W was 4 times as high. Al was about 2 to 3.5 times as high as published even without it. TiN, HfN, TaC and NbC, which were checked for their high values, were 4 to 9 times as high as published lattice parts.", "The supercells' electrons are smeared by 0.2 eV, which weakens any anomaly that comes from the Fermi surface.", "Wavevectors q are in the reciprocal axes of the conventional cell.", "The remaining notes are on the crystal's structure and ground state.", "Without a U, r²SCAN+rVV10 can turn an insulating sulfide or selenide with moments into a metal, as r²SCAN did GaV₄S₈ in our tests, though most such metals had no gap in HSE06 either.", "r²SCAN+rVV10 can give a metal moments that are too large, or that the real one lacks, and can choose the wrong order."], "caution": "Some of these results are doubtful; see the notes after them.", "structure": {"cell": {"a": 6.131}, "sites": [["Ag", "3c", 0, 0.5, 0.5], ["Cr", "1b", 0.5, 0.5, 0.5], ["Se", "4e", 0.2761, 0.2761, 0.2761]], "relaxed_in": "r²SCAN+rVV10", "starting_structure": "a calculated one, made by putting other elements into a structure from the Materials Project or the Crystallography Open Database and relaxing it with the learned potential PET-OMat"}, "values": {"conductivity_W_per_m_K": null}, "ground_state": {"method": "r²SCAN+rVV10", "program": "dft", "energy_above_hull_meV_per_atom": 203, "magnetic_order": "ferromagnetic", "kind_of_order_is_decided_in_this_method": false}, "notes_on_the_results": {"notes": ["The conductivity isn't settled, since in displacements as large as thermal motion's at 600 K the cubic forces are 36.3% of the harmonic ones, and we trust force constants of the lattice at rest only up to 30%. The fitted force constants give no imaginary phonon.", "Its phonons' widths are on average 61.0% of their frequencies, counting none as over 100%, where we trust this perturbation theory only up to 8%. Without four-phonon scattering, whose calculated rates are unsure once they are so high, the mean width would be 12.8%. The solution itself came to 0.54 W/(m K), as a mean over directions. That and the figures below may be far off, and count as no values. In our tests, crystals that were too anharmonic mostly came out at 0.4 to 0.9 times their measured conductivities, but CuI at 4 times. The force constants were fitted to the forces in 78 randomly displaced supercells, without the long-range forces of Born charges, which need a gap.", "The heat capacity is 1.42 MJ/(m³ K). In displacements as large as classical thermal motion's, the cubic forces are 36% of the harmonic ones. The strongest bonds set that figure, which says little of a loosely held atom. Over all the modes, most of which carry little heat, the phonons' widths are on average 61.0% of their frequencies, and would be 12.8% without four-phonon scattering. Four-phonon collisions make 59% of the scattering of those that carry the heat.", "Half of the heat is carried by phonons below 40 cm⁻¹, and nine tenths below 81, in a spectrum that reaches 286 and whose widest gap runs from 197 to 279. Half is carried by free paths of over 0.41 nm, in modes that hold 4.6% of the heat capacity. Half is carried by phonons that are faster than 1.2 km/s, and half by those that live longer than 0.30 ps. These medians follow whichever modes still carry the heat, so more scattering can raise them.", "By frequency, 22% of the heat is carried below 20 cm⁻¹, and from there, in steps of 10 cm⁻¹, the shares are 8, 21, 19, 4, 2, 13 and 6%, with 4% above 90. By branch, counted from the lowest at each wavevector, the first 6 carry 10, 11, 2, 7, 22 and 23%, and the other 18 together 25%.", "These are the 8 modes with the largest shares of the heat on this mesh of 1,331 wavevectors, each with its number of equivalent wavevectors, its frequency, speed and lifetime, and their joint share: branch 2 at q = (1/11, 1/11, 0), ×12, 11 cm⁻¹, 1.4 km/s, 1.3 ps, 2.0%; branch 6 at q = (3/11, 2/11, 1/11), ×48, 40 cm⁻¹, 1.8 km/s, 0.27 ps, 1.8%; branch 6 at q = (4/11, 2/11, 1/11), ×48, 48 cm⁻¹, 1.4 km/s, 0.41 ps, 1.8%; branch 5 at q = (5/11, 3/11, 1/11), ×48, 38 cm⁻¹, 1.7 km/s, 0.30 ps, 1.7%; branch 5 at q = (5/11, 3/11, 2/11), ×48, 38 cm⁻¹, 1.6 km/s, 0.28 ps, 1.6%; branch 5 at q = (5/11, 4/11, 1/11), ×48, 46 cm⁻¹, 1.5 km/s, 0.32 ps, 1.6%; branch 6 at q = (3/11, 1/11, 0), ×24, 39 cm⁻¹, 2.1 km/s, 0.31 ps, 1.4%; branch 5 at q = (4/11, 3/11, 2/11), ×48, 37 cm⁻¹, 1.6 km/s, 0.28 ps, 1.4%. The modes nearest Γ also stand for the longer waves that the mesh misses, so their shares, and those of the lowest frequencies, depend on the mesh. The four-phonon rates are sampled at random, so the lifetime and share of a mode that is scattered mostly that way can be far off.", "It would be 26% higher without four-phonon scattering, the same with one isotope of each element, and the same by relaxation times, which treat every collision as resisting the flow. Tunnelling between modes gives 93% of it, or 0.51 W/(m K), which is left out of the shares of the heat above. In grains of 100 nm, whose walls scatter every phonon, it is 0.54 W/(m K), or 100% as much. That includes 0.51 W/(m K) of tunnelling, which was calculated again with the walls' scattering added to the modes' widths. Of the heat in those grains, tunnelling aside, half is carried below 40 cm⁻¹ and nine tenths below 81, and the lowest three branches carry 22%. Tunnelling isn't calculated again for the mean values without four-phonon scattering and with one isotope of each element, but is held at 0.51 W/(m K).", "By the fitted force constants, the lowest optical mode at Γ is 19 cm⁻¹, with 74% of its kinetic energy on Ag and 26% on Se; and the lowest mode of the waves that double the cell, at X, is 4 cm⁻¹, moving the atoms mostly across the wavevector, with 53% of its kinetic energy on Ag and 42% on Se. Under 40 cm⁻¹ the fit can be off by tens of cm⁻¹, and can hide a weak instability. A mode can be low because its atoms are heavy, so these shares needn't show which atom is held most loosely.", "At 600 K its phonons are strongly damped. Heat then also shifts their frequencies, which is left out, and can change the value by a third or more.", "In its harmonic spectrum, by frozen waves, a mode at Γ or on the zone's boundary is too soft, beside the calculation's noise, to be sure of its frequency or that it's real.", "The remaining notes are on the crystal's structure and ground state.", "The magnetic order is undecided, since the orders that were compared may have ended in different structures or states."]}, "run_times": {"this_property": ["Drawing of randomly displaced supercells: 1 s on 4 vCPUs (AMD EPYC).", "r²SCAN+rVV10 single point, 82 runs (spin-polarised): from 29 s (32 atoms, 18 k-points) to 98 s (40 atoms, 48 k-points) on 16 vCPUs, summing to 72 min.", "phono3py and FourPhonon, phonon Boltzmann transport with three-phonon scattering and randomly sampled four-phonon processes, after a fit of force constants to given forces (8 atoms, 1,331 three-phonon q-points): 46 s on 16 vCPUs (AMD EPYC).", "Together these used 19 vCPU-hours."]}}